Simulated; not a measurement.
{"material": "amorphous Sc₀.₇Al₀.₃O₁.₅ on InSb", "family": "amorphous insulators on silicon, germanium and other cubic channels", "design": {"channel": "InSb", "host": "Sc", "guest": "Al", "share": 0.3, "nitrogen": 0}, "what": "one periodic stack of amorphous Sc₀.₇Al₀.₃O₁.₅ and InSb(001), with two interfaces", "formula": "Al24In48Sc56O132Sb40", "method": "A stack is periodic, with two abrupt interfaces on InSb(001), and has no native oxide, interlayer, hydrogen or fixed charge. Both of the channel's faces end in In. The insulator has just enough extra anions to take the electrons of the faces' cut bonds. The insulator was melted and quenched between the faces by the learned potential PET-MAD, with every mass set to 25 u, under restraints that keep the channel whole, its back bonds free of anions, the anions apart and the film unpolarised. Then r²SCAN relaxed it for up to about eight steps at one k-point, with the channel's inner planes held, and lined up the two sides by the potentials at their atoms. The insulator's edges are medians over 6 cells of the glass alone, which PET-MAD quenched and r²SCAN relaxed. They are from PBE0 with 1/ε∞ of exact exchange, in one snapshot of PET-MAD's zero-point and 300 K vibrations. The channel's edges are HSE06's at r²SCAN's lattice, with the valence edge raised as spin–orbit coupling raises r²SCAN's. The code is our DFT code, but for the channel's lattice and spin–orbit shift and the glass's ε∞, which are VASP's.", "check_against_measurements": {"summary": "This method failed its check, against internal photoemission from one group on 12 channels and photoemission from seven groups on silicon. Between channels, a change in the insulator's conduction edge over the channel's valence edge was 0.68 eV off (root mean square), where 0.5 was allowed and predicting no change gives 0.70. A change of insulator was 0.69 eV off for electrons, against 0.64, and 0.87 for holes, against 0.92. Without silica, both were about twice as far off as predicting no change. Against internal photoemission, the conduction edges of insulators other than silica lay 0.5 eV too low on silicon, on average, and 0.5 eV too high on germanium. Barriers for holes were 0.7 eV too high on average, and Al₂O₃'s and HfO₂'s on silicon 0.9 to 2.3 eV too high. Nine of the alloy channels weren't compared, SiGe among them. The channel's gap, which the barrier for electrons subtracts, is unchecked, as are the density, the permittivity and the bonds.", "properties": {}}, "caveats": ["The potential feels no long-range field, and it sets where the ions near the interface end up, and so the interface's dipole. Melting eight pairs again in r²SCAN moved their mean barriers by up to 0.7 eV, and the standard errors leave that out.", "A stack has a gap if r²SCAN gives it over 0.3 eV at its one k-point. The others are averaged in, and the mean is unsound if they are the majority.", "By our own rule, a cell is partly crystallised if its cations' strongest Bragg peak is over half a perfect crystal's. Glassy ones have 0.15 to 0.4 of it, and some lie between.", "The hybrid's gaps of these glasses can miss those of real films by about 2 eV either way. Silica's is 9.9 eV against a measured 8.9 (Afanas'ev and Stesmans, 2000)."], "caution": "Some of these results are doubtful; see the notes after them.", "this_stack": {"electron_barrier_ev": 3.384, "hole_barrier_ev": 2.897, "r2scan_gap_at_one_k_point_ev": 0.955}, "mean_of_all_stacks": {"electron_barrier_ev": 3.36, "hole_barrier_ev": 2.921, "percent_with_a_gap": 100.0}, "partly_crystallised": false, "strongest_bragg_peak_of_the_cations": 0.133, "mean_atom_of_the_channel_faces": {"bonds_to_insulator_anions": 2.188, "bonds_to_insulator_cations": 0.5, "bonds_along_the_face": 0.0, "share_with_under_four_bonds": 0.0}, "largest_force_left_ev_angstrom": 0.096, "quench_ps": 14.1, "structure_from_learned_potential": {"lattice_angstrom": [[13.113, 0.0, 0.0], [0.0, 13.113, 0.0], [0.0, 0.0, 34.247]], "sites_fractional": [["In", 0.007, 0.0014, 0.4758], ["In", 0.2632, 0.2788, 0.4755], ["In", 0.9779, 0.526, 0.4789], ["In", 0.2477, 0.7093, 0.488], ["In", 0.5492, 0.0494, 0.485], ["In", 0.7611, 0.2276, 0.4851], ["In", 0.5452, 0.5295, 0.4612], ["In", 0.7656, 0.7556, 0.4858], ["Sb", 0.1133, 0.3883, 0.4321], ["Sb", 0.3789, 0.1263, 0.4351], ["Sb", 0.1403, 0.8656, 0.4365], ["Sb", 0.377, 0.6294, 0.4288], ["Sb", 0.6423, 0.3586, 0.4297], ["Sb", 0.8787, 0.1225, 0.428], ["Sb", 0.6349, 0.888, 0.4348], ["Sb", 0.868, 0.6419, 0.426], ["In", 0.0035, 0.2544, 0.3829], ["In", 0.2524, 0.0002, 0.3852], ["In", 0.0105, 0.7596, 0.3833], ["In", 0.2476, 0.4993, 0.3828], ["In", 0.498, 0.2491, 0.3833], ["In", 0.7502, 0.0006, 0.3816], ["In", 0.5077, 0.7644, 0.3844], ["In", 0.7512, 0.4998, 0.3819], ["Sb", 0.125, 0.125, 0.335], ["Sb", 0.375, 0.375, 0.335], ["Sb", 0.125, 0.625, 0.335], ["Sb", 0.375, 0.875, 0.335], ["Sb", 0.625, 0.125, 0.335], ["Sb", 0.875, 0.375, 0.335], ["Sb", 0.625, 0.625, 0.335], ["Sb", 0.875, 0.875, 0.335], ["In", 0.0, 0.0, 0.2872], ["In", 0.25, 0.25, 0.2872], ["In", 0.0, 0.5, 0.2872], ["In", 0.25, 0.75, 0.2872], ["In", 0.5, 0.0, 0.2872], ["In", 0.75, 0.25, 0.2872], ["In", 0.5, 0.5, 0.2872], ["In", 0.75, 0.75, 0.2872], ["Sb", 0.125, 0.375, 0.2393], ["Sb", 0.375, 0.125, 0.2393], ["Sb", 0.125, 0.875, 0.2393], ["Sb", 0.375, 0.625, 0.2393], ["Sb", 0.625, 0.375, 0.2393], ["Sb", 0.875, 0.125, 0.2393], ["Sb", 0.625, 0.875, 0.2393], ["Sb", 0.875, 0.625, 0.2393], ["In", 0.0, 0.25, 0.1914], ["In", 0.25, 0.0, 0.1914], ["In", 0.0, 0.75, 0.1914], ["In", 0.25, 0.5, 0.1914], ["In", 0.5, 0.25, 0.1914], ["In", 0.75, 0.0, 0.1914], ["In", 0.5, 0.75, 0.1914], ["In", 0.75, 0.5, 0.1914], ["Sb", 0.125, 0.125, 0.1436], ["Sb", 0.375, 0.375, 0.1436], ["Sb", 0.125, 0.625, 0.1436], ["Sb", 0.375, 0.875, 0.1436], ["Sb", 0.625, 0.125, 0.1436], ["Sb", 0.875, 0.375, 0.1436], ["Sb", 0.625, 0.625, 0.1436], ["Sb", 0.875, 0.875, 0.1436], ["In", 0.9975, 0.9967, 0.0949], ["In", 0.2512, 0.255, 0.0941], ["In", 0.9971, 0.5046, 0.0948], ["In", 0.2624, 0.7375, 0.0947], ["In", 0.4959, 0.0043, 0.0962], ["In", 0.7489, 0.2504, 0.0938], ["In", 0.4998, 0.4929, 0.0934], ["In", 0.7528, 0.7516, 0.0948], ["Sb", 0.1249, 0.3837, 0.046], ["Sb", 0.3982, 0.1493, 0.0466], ["Sb", 0.1365, 0.8709, 0.0521], ["Sb", 0.3664, 0.5985, 0.0397], ["Sb", 0.6314, 0.3792, 0.0423], ["Sb", 0.8573, 0.108, 0.0452], ["Sb", 0.5979, 0.8543, 0.0514], ["Sb", 0.8975, 0.6481, 0.0456], ["In", 0.0149, 0.2239, 0.0122], ["In", 0.249, 0.0252, 0.0165], ["In", 0.0623, 0.7351, 0.9949], ["In", 0.219, 0.4997, 0.9826], ["In", 0.5494, 0.227, 0.9872], ["In", 0.7004, 0.9899, 0.0036], ["In", 0.5174, 0.6987, 0.9954], ["In", 0.7451, 0.5453, 0.0043], ["O", 0.1533, 0.5839, 0.7361], ["Sc", 0.2273, 0.1558, 0.6067], ["Sc", 0.5091, 0.1791, 0.8126], ["O", 0.7075, 0.4572, 0.8005], ["O", 0.2404, 0.1889, 0.665], ["O", 0.9511, 0.3444, 0.591], ["Al", 0.8414, 0.9472, 0.7698], ["O", 0.8814, 0.7069, 0.5299], ["O", 0.7297, 0.9158, 0.6726], ["O", 0.3706, 0.214, 0.795], ["Sc", 0.0749, 0.333, 0.8047], ["Sc", 0.8967, 0.7387, 0.7541], ["O", 0.0801, 0.8527, 0.6672], ["O", 0.0995, 0.6163, 0.5002], ["O", 0.3659, 0.3891, 0.8484], ["Al", 0.733, 0.7957, 0.6965], ["Sc", 0.2584, 0.9041, 0.5619], ["Sc", 0.6449, 0.6904, 0.6145], ["O", 0.3048, 0.2845, 0.593], ["O", 0.9233, 0.8445, 0.6028], ["Sc", 0.4862, 0.4445, 0.7039], ["Sc", 0.4066, 0.6801, 0.8157], ["Sc", 0.0962, 0.7022, 0.7018], ["Al", 0.7383, 0.9568, 0.8628], ["O", 0.277, 0.7803, 0.9055], ["Sc", 0.1431, 0.4261, 0.7253], ["Sc", 0.7047, 0.5171, 0.8636], ["O", 0.5306, 0.2973, 0.5878], ["O", 0.79, 0.1906, 0.9318], ["O", 0.9078, 0.0546, 0.5775], ["O", 0.3229, 0.5617, 0.7892], ["Sc", 0.2668, 0.4718, 0.8822], ["O", 0.8806, 0.4909, 0.5293], ["O", 0.1847, 0.418, 0.9325], ["O", 0.3906, 0.4627, 0.9233], ["O", 0.349, 0.9954, 0.7554], ["O", 0.0565, 0.8151, 0.7427], ["Al", 0.461, 0.5694, 0.9062], ["O", 0.2674, 0.9792, 0.6791], ["Sc", 0.1291, 0.7022, 0.9057], ["O", 0.0272, 0.3418, 0.7465], ["O", 0.1307, 0.1237, 0.9985], ["O", 0.5817, 0.8382, 0.6094], ["Al", 0.1406, 0.5916, 0.5481], ["O", 0.5192, 0.6426, 0.7796], ["O", 0.3223, 0.0588, 0.5723], ["O", 0.1599, 0.6371, 0.9647], ["O", 0.5056, 0.7311, 0.8598], ["Al", 0.7972, 0.0261, 0.6929], ["Sc", 0.021, 0.5031, 0.8667], ["Al", 0.8747, 0.6463, 0.8942], ["O", 0.1051, 0.7038, 0.5724], ["Sc", 0.6715, 0.2126, 0.892], ["O", 0.6863, 0.6456, 0.8301], ["Al", 0.4234, 0.9545, 0.8486], ["O", 0.7803, 0.8285, 0.7437], ["Sc", 0.0357, 0.2571, 0.54], ["Sc", 0.7112, 0.5631, 0.6835], ["O", 0.447, 0.9047, 0.8985], ["O", 0.3662, 0.8461, 0.8276], ["O", 0.7652, 0.2468, 0.6038], ["O", 0.7004, 0.1263, 0.6752], ["O", 0.1497, 0.016, 0.6129], ["O", 0.6031, 0.5753, 0.6445], ["Al", 0.3371, 0.1303, 0.7573], ["O", 0.2526, 0.9951, 0.9566], ["O", 0.8893, 0.2728, 0.5192], ["O", 0.786, 0.1902, 0.835], ["Al", 0.2018, 0.0881, 0.6973], ["O", 0.5425, 0.9201, 0.7333], ["Sc", 0.9158, 0.1891, 0.619], ["Sc", 0.1196, 0.0732, 0.9429], ["O", 0.4066, 0.1787, 0.7162], ["Al", 0.4194, 0.3426, 0.6109], ["Sc", 0.5662, 0.1548, 0.7053], ["O", 0.9185, 0.8513, 0.7958], ["O", 0.1131, 0.9068, 0.5429], ["O", 0.0397, 0.4289, 0.6752], ["Al", 0.8505, 0.599, 0.5579], ["O", 0.7007, 0.0968, 0.5177], ["O", 0.971, 0.027, 0.9399], ["Sc", 0.1654, 0.5829, 0.8022], ["Sc", 0.7739, 0.1706, 0.7743], ["Sc", 0.3063, 0.6297, 0.7365], ["Sc", 0.4825, 0.3648, 0.8888], ["O", 0.3986, 0.456, 0.5842], ["O", 0.5089, 0.0365, 0.671], ["Al", 0.9111, 0.1373, 0.9244], ["O", 0.5126, 0.0248, 0.821], ["O", 0.1449, 0.9701, 0.8009], ["Sc", 0.4181, 0.9438, 0.6995], ["Sc", 0.28, 0.8711, 0.7823], ["O", 0.5022, 0.1714, 0.5268], ["O", 0.3667, 0.3576, 0.511], ["O", 0.5581, 0.2693, 0.9291], ["O", 0.5622, 0.2641, 0.8532], ["O", 0.6111, 0.1873, 0.7678], ["O", 0.9514, 0.3765, 0.8953], ["Al", 0.0246, 0.9151, 0.7086], ["O", 0.9443, 0.1798, 0.8749], ["O", 0.9188, 0.0751, 0.7905], ["O", 0.2841, 0.3702, 0.7189], ["O", 0.6921, 0.852, 0.528], ["Al", 0.383, 0.69, 0.6664], ["O", 0.0709, 0.6374, 0.6473], ["Sc", 0.0657, 0.8351, 0.8102], ["O", 0.8612, 0.7762, 0.9112], ["O", 0.7586, 0.3511, 0.884], ["Sc", 0.9784, 0.8887, 0.9048], ["O", 0.8894, 0.2473, 0.6704], ["O", 0.6788, 0.8401, 0.8753], ["O", 0.3673, 0.6153, 0.8729], ["O", 0.3516, 0.6539, 0.6181], ["O", 0.9042, 0.9608, 0.7208], ["Al", 0.1833, 0.9198, 0.6459], ["Sc", 0.198, 0.6957, 0.6218], ["O", 0.131, 0.4868, 0.5802], ["Sc", 0.054, 0.0376, 0.5658], ["Al", 0.4081, 0.7554, 0.8953], ["O", 0.1288, 0.3813, 0.8597], ["O", 0.2734, 0.5738, 0.5376], ["Sc", 0.9924, 0.8048, 0.55], ["O", 0.1629, 0.5816, 0.8635], ["O", 0.0583, 0.1155, 0.5152], ["Al", 0.869, 0.2976, 0.8585], ["O", 0.912, 0.9151, 0.5147], ["Al", 0.8847, 0.0933, 0.8407], ["O", 0.7476, 0.0403, 0.7435], ["O", 0.6018, 0.3043, 0.6963], ["Sc", 0.8238, 0.359, 0.558], ["Sc", 0.51, 0.3424, 0.5319], ["O", 0.6667, 0.6693, 0.9791], ["Sc", 0.6149, 0.9644, 0.78], ["O", 0.7955, 0.433, 0.6757], ["Sc", 0.6172, 0.9787, 0.6346], ["O", 0.997, 0.6095, 0.9079], ["O", 0.8661, 0.5541, 0.8533], ["O", 0.7386, 0.9744, 0.5942], ["Al", 0.6225, 0.7595, 0.8391], ["O", 0.1859, 0.7403, 0.7975], ["Sc", 0.8722, 0.4957, 0.799], ["Sc", 0.7175, 0.7551, 0.9289], ["O", 0.4805, 0.3899, 0.758], ["Sc", 0.0922, 0.3113, 0.9102], ["O", 0.6577, 0.0502, 0.8864], ["O", 0.4496, 0.7964, 0.683], ["O", 0.6288, 0.4946, 0.7258], ["O", 0.4729, 0.6853, 0.9347], ["Sc", 0.3452, 0.3869, 0.7891], ["O", 0.9354, 0.7097, 0.6977], ["O", 0.5974, 0.8232, 0.7953], ["O", 0.0757, 0.1846, 0.59], ["O", 0.6786, 0.3096, 0.5313], ["Sc", 0.0163, 0.477, 0.6207], ["O", 0.5621, 0.4969, 0.8858], ["O", 0.7185, 0.6024, 0.5688], ["Al", 0.4514, 0.0752, 0.5598], ["Sc", 0.265, 0.4025, 0.5552], ["Sc", 0.4013, 0.5998, 0.5682], ["O", 0.2111, 0.1496, 0.7429], ["O", 0.7652, 0.7119, 0.6537], ["O", 0.5363, 0.4979, 0.524], ["O", 0.7869, 0.2955, 0.7426], ["O", 0.4119, 0.5832, 0.6977], ["Sc", 0.7827, 0.9779, 0.5388], ["O", 0.4796, 0.9627, 0.5316], ["O", 0.0221, 0.5321, 0.806], ["Sc", 0.9293, 0.7121, 0.64], ["Sc", 0.1795, 0.0925, 0.8547], ["Sc", 0.9188, 0.3622, 0.7046], ["O", 0.2472, 0.8378, 0.6141], ["Sc", 0.644, 0.3614, 0.7559], ["O", 0.8667, 0.9897, 0.8732], ["Sc", 0.665, 0.5966, 0.7737], ["Sc", 0.5771, 0.9764, 0.9259], ["O", 0.1281, 0.9818, 0.8906], ["O", 0.4166, 0.3444, 0.6613], ["O", 0.7479, 0.6133, 0.908], ["Sc", 0.5556, 0.842, 0.5532], ["O", 0.9216, 0.3535, 0.8173], ["O", 0.109, 0.1829, 0.8134], ["O", 0.0859, 0.0338, 0.7115], ["O", 0.1639, 0.3194, 0.5232], ["Sc", 0.5243, 0.7661, 0.7414], ["O", 0.8254, 0.6026, 0.7603], ["O", 0.1918, 0.4168, 0.7847], ["O", 0.9822, 0.2383, 0.9508], ["O", 0.3177, 0.0307, 0.8616], ["O", 0.6773, 0.8926, 0.9536], ["O", 0.5531, 0.0769, 0.5936], ["O", 0.0499, 0.7948, 0.8655], ["Al", 0.6187, 0.5991, 0.5351], ["Al", 0.8616, 0.964, 0.6143], ["Sc", 0.0797, 0.0855, 0.7708], ["O", 0.2501, 0.7058, 0.6824], ["O", 0.6518, 0.6372, 0.4881], ["O", 0.5362, 0.6844, 0.5601], ["O", 0.65, 0.6991, 0.7163], ["Sc", 0.8477, 0.3425, 0.9369], ["Sc", 0.2697, 0.9291, 0.9066], ["O", 0.063, 0.8129, 0.943], ["O", 0.748, 0.9769, 0.812], ["O", 0.5862, 0.0743, 0.9722], ["O", 0.3182, 0.7899, 0.5326], ["O", 0.8854, 0.0483, 0.6521], ["Al", 0.3311, 0.2705, 0.6903], ["O", 0.1635, 0.1784, 0.9034], ["Sc", 0.7364, 0.2827, 0.6655], ["O", 0.9098, 0.5871, 0.6038], ["O", 0.8215, 0.4431, 0.9726], ["O", 0.366, 0.7607, 0.7566], ["Sc", 0.6408, 0.1899, 0.5713]]}, "structure_after_r2scan": {"lattice_angstrom": [[13.113, 0.0, 0.0], [0.0, 13.113, 0.0], [0.0, 0.0, 34.247]], "sites_fractional": [["In", 0.0039, 0.9988, 0.4769], ["In", 0.2658, 0.2768, 0.477], ["In", 0.9828, 0.5219, 0.4801], ["In", 0.2416, 0.7162, 0.4861], ["In", 0.5494, 0.0471, 0.4866], ["In", 0.7584, 0.2254, 0.4873], ["In", 0.5421, 0.5253, 0.4639], ["In", 0.7676, 0.7522, 0.4869], ["Sb", 0.1157, 0.3853, 0.4331], ["Sb", 0.3794, 0.1241, 0.4364], ["Sb", 0.1362, 0.8667, 0.4358], ["Sb", 0.3775, 0.6286, 0.4302], ["Sb", 0.6413, 0.3584, 0.4308], ["Sb", 0.8768, 0.1222, 0.4294], ["Sb", 0.636, 0.887, 0.436], ["Sb", 0.87, 0.6382, 0.4275], ["In", 0.0025, 0.253, 0.3836], ["In", 0.2529, 0.0005, 0.3854], ["In", 0.0079, 0.7572, 0.3832], ["In", 0.2483, 0.4997, 0.3835], ["In", 0.4967, 0.248, 0.3841], ["In", 0.7496, 0.9998, 0.3822], ["In", 0.5076, 0.7635, 0.3853], ["In", 0.751, 0.4991, 0.3826], ["Sb", 0.125, 0.125, 0.335], ["Sb", 0.375, 0.375, 0.335], ["Sb", 0.125, 0.625, 0.335], ["Sb", 0.375, 0.875, 0.335], ["Sb", 0.625, 0.125, 0.335], ["Sb", 0.875, 0.375, 0.335], ["Sb", 0.625, 0.625, 0.335], ["Sb", 0.875, 0.875, 0.335], ["In", 0.0, 0.0, 0.2872], ["In", 0.25, 0.25, 0.2872], ["In", 0.0, 0.5, 0.2872], ["In", 0.25, 0.75, 0.2872], ["In", 0.5, 0.0, 0.2872], ["In", 0.75, 0.25, 0.2872], ["In", 0.5, 0.5, 0.2872], ["In", 0.75, 0.75, 0.2872], ["Sb", 0.125, 0.375, 0.2393], ["Sb", 0.375, 0.125, 0.2393], ["Sb", 0.125, 0.875, 0.2393], ["Sb", 0.375, 0.625, 0.2393], ["Sb", 0.625, 0.375, 0.2393], ["Sb", 0.875, 0.125, 0.2393], ["Sb", 0.625, 0.875, 0.2393], ["Sb", 0.875, 0.625, 0.2393], ["In", 0.0, 0.25, 0.1914], ["In", 0.25, 0.0, 0.1914], ["In", 0.0, 0.75, 0.1914], ["In", 0.25, 0.5, 0.1914], ["In", 0.5, 0.25, 0.1914], ["In", 0.75, 0.0, 0.1914], ["In", 0.5, 0.75, 0.1914], ["In", 0.75, 0.5, 0.1914], ["Sb", 0.125, 0.125, 0.1436], ["Sb", 0.375, 0.375, 0.1436], ["Sb", 0.125, 0.625, 0.1436], ["Sb", 0.375, 0.875, 0.1436], ["Sb", 0.625, 0.125, 0.1436], ["Sb", 0.875, 0.375, 0.1436], ["Sb", 0.625, 0.625, 0.1436], ["Sb", 0.875, 0.875, 0.1436], ["In", 0.9961, 0.9975, 0.0952], ["In", 0.2514, 0.255, 0.0939], ["In", 0.9952, 0.5057, 0.0946], ["In", 0.2616, 0.7379, 0.095], ["In", 0.4968, 0.0031, 0.0959], ["In", 0.7466, 0.2528, 0.0937], ["In", 0.4982, 0.4934, 0.0929], ["In", 0.7512, 0.7524, 0.0948], ["Sb", 0.1206, 0.3798, 0.0463], ["Sb", 0.3982, 0.1475, 0.046], ["Sb", 0.1338, 0.8697, 0.0528], ["Sb", 0.3622, 0.5981, 0.0402], ["Sb", 0.6275, 0.3778, 0.0417], ["Sb", 0.8526, 0.1058, 0.0459], ["Sb", 0.5956, 0.8518, 0.0505], ["Sb", 0.8939, 0.6482, 0.0452], ["In", 0.0115, 0.2187, 0.0127], ["In", 0.2474, 0.0226, 0.0171], ["In", 0.0592, 0.734, 0.9954], ["In", 0.2133, 0.4964, 0.9837], ["In", 0.547, 0.2222, 0.9864], ["In", 0.6994, 0.9872, 0.0026], ["In", 0.5138, 0.6953, 0.9947], ["In", 0.7426, 0.5415, 0.0041], ["O", 0.1566, 0.5749, 0.737], ["Sc", 0.2265, 0.1472, 0.6085], ["Sc", 0.5074, 0.1724, 0.8125], ["O", 0.7098, 0.451, 0.8014], ["O", 0.2384, 0.1788, 0.6672], ["O", 0.9518, 0.3378, 0.5927], ["Al", 0.8385, 0.9342, 0.77], ["O", 0.8856, 0.6998, 0.5303], ["O", 0.7288, 0.9055, 0.6738], ["O", 0.366, 0.2034, 0.797], ["Sc", 0.0761, 0.3215, 0.806], ["Sc", 0.8986, 0.7284, 0.7541], ["O", 0.0814, 0.8414, 0.668], ["O", 0.1086, 0.6099, 0.5003], ["O", 0.3629, 0.3806, 0.8489], ["Al", 0.7319, 0.7856, 0.6975], ["Sc", 0.2584, 0.8993, 0.5627], ["Sc", 0.6482, 0.6855, 0.6151], ["O", 0.3048, 0.276, 0.5957], ["O", 0.9246, 0.8375, 0.6035], ["Sc", 0.4881, 0.4305, 0.7062], ["Sc", 0.4081, 0.6707, 0.8161], ["Sc", 0.0999, 0.6908, 0.702], ["Al", 0.7383, 0.9505, 0.8626], ["O", 0.2754, 0.7736, 0.9071], ["Sc", 0.1421, 0.418, 0.7269], ["Sc", 0.7046, 0.5119, 0.8633], ["O", 0.5335, 0.2847, 0.5923], ["O", 0.7877, 0.1862, 0.9329], ["O", 0.9075, 0.0479, 0.5786], ["O", 0.3239, 0.5517, 0.7899], ["Sc", 0.2664, 0.4663, 0.8829], ["O", 0.8852, 0.4837, 0.5302], ["O", 0.1835, 0.415, 0.9333], ["O", 0.3915, 0.4568, 0.9228], ["O", 0.3487, 0.9847, 0.7571], ["O", 0.0585, 0.803, 0.7435], ["Al", 0.4608, 0.5638, 0.9053], ["O", 0.2663, 0.9688, 0.6804], ["Sc", 0.1271, 0.6965, 0.9059], ["O", 0.0236, 0.339, 0.7486], ["O", 0.128, 0.1195, 0.9995], ["O", 0.5834, 0.8324, 0.6112], ["Al", 0.1475, 0.5845, 0.5484], ["O", 0.5198, 0.6332, 0.7798], ["O", 0.3226, 0.0518, 0.574], ["O", 0.155, 0.6336, 0.9662], ["O", 0.5071, 0.7196, 0.8611], ["Al", 0.7977, 0.0147, 0.6937], ["Sc", 0.0189, 0.4978, 0.8664], ["Al", 0.8733, 0.6405, 0.8947], ["O", 0.1082, 0.696, 0.5725], ["Sc", 0.6715, 0.2074, 0.8916], ["O", 0.688, 0.6412, 0.8298], ["Al", 0.4218, 0.948, 0.8498], ["O", 0.7789, 0.8157, 0.7448], ["Sc", 0.036, 0.2519, 0.5417], ["Sc", 0.7112, 0.555, 0.6839], ["O", 0.4469, 0.8975, 0.8995], ["O", 0.3649, 0.8373, 0.8307], ["O", 0.7668, 0.239, 0.6054], ["O", 0.6995, 0.1162, 0.6765], ["O", 0.1496, 0.0072, 0.6144], ["O", 0.6046, 0.5702, 0.6444], ["Al", 0.3347, 0.1191, 0.7592], ["O", 0.2502, 0.9899, 0.9577], ["O", 0.8876, 0.2648, 0.5218], ["O", 0.7887, 0.1862, 0.8349], ["Al", 0.2002, 0.0766, 0.6988], ["O", 0.5425, 0.9124, 0.7336], ["Sc", 0.9158, 0.1818, 0.6201], ["Sc", 0.1174, 0.0677, 0.9436], ["O", 0.4052, 0.1681, 0.7186], ["Al", 0.4207, 0.3288, 0.614], ["Sc", 0.5648, 0.1455, 0.7062], ["O", 0.918, 0.8415, 0.796], ["O", 0.1127, 0.9016, 0.5439], ["O", 0.0406, 0.4211, 0.6766], ["Al", 0.8544, 0.5924, 0.5584], ["O", 0.6998, 0.0915, 0.5188], ["O", 0.9682, 0.023, 0.9409], ["Sc", 0.1659, 0.5774, 0.8028], ["Sc", 0.7735, 0.1588, 0.7745], ["Sc", 0.3093, 0.6192, 0.7371], ["Sc", 0.4814, 0.3584, 0.8882], ["O", 0.4085, 0.4387, 0.5847], ["O", 0.5069, 0.0287, 0.6717], ["Al", 0.909, 0.1337, 0.9256], ["O", 0.5103, 0.0188, 0.8222], ["O", 0.1448, 0.9588, 0.8019], ["Sc", 0.4174, 0.9344, 0.7003], ["Sc", 0.2801, 0.861, 0.7845], ["O", 0.5028, 0.1672, 0.5294], ["O", 0.3699, 0.353, 0.5127], ["O", 0.5575, 0.2639, 0.9288], ["O", 0.5618, 0.2577, 0.8529], ["O", 0.6113, 0.1738, 0.7683], ["O", 0.9502, 0.3734, 0.8969], ["Al", 0.0251, 0.9024, 0.7094], ["O", 0.9432, 0.1765, 0.8764], ["O", 0.9189, 0.0669, 0.7914], ["O", 0.2838, 0.3591, 0.7221], ["O", 0.6941, 0.8453, 0.5299], ["Al", 0.3875, 0.6765, 0.6669], ["O", 0.0746, 0.6279, 0.6472], ["Sc", 0.0649, 0.8253, 0.8105], ["O", 0.8602, 0.7702, 0.9116], ["O", 0.758, 0.346, 0.8844], ["Sc", 0.977, 0.884, 0.9051], ["O", 0.8895, 0.238, 0.6719], ["O", 0.6776, 0.8347, 0.8758], ["O", 0.3641, 0.6093, 0.8731], ["O", 0.3579, 0.6418, 0.6185], ["O", 0.9042, 0.9467, 0.7215], ["Al", 0.1838, 0.9095, 0.6465], ["Sc", 0.2041, 0.6847, 0.6216], ["O", 0.1316, 0.4791, 0.5805], ["Sc", 0.0538, 0.0315, 0.5669], ["Al", 0.4057, 0.7493, 0.8948], ["O", 0.1268, 0.3748, 0.8606], ["O", 0.2802, 0.5615, 0.542], ["Sc", 0.9953, 0.7978, 0.551], ["O", 0.1613, 0.5748, 0.8644], ["O", 0.0569, 0.1104, 0.5166], ["Al", 0.8695, 0.294, 0.8595], ["O", 0.9122, 0.9088, 0.5153], ["Al", 0.8874, 0.0897, 0.8414], ["O", 0.7488, 0.0288, 0.7438], ["O", 0.6019, 0.2954, 0.6977], ["Sc", 0.8242, 0.353, 0.5603], ["Sc", 0.5094, 0.3405, 0.5373], ["O", 0.6634, 0.6658, 0.9794], ["Sc", 0.611, 0.9574, 0.7809], ["O", 0.7943, 0.4232, 0.6768], ["Sc", 0.6183, 0.9722, 0.6362], ["O", 0.9954, 0.6041, 0.9082], ["O", 0.8646, 0.5491, 0.8539], ["O", 0.7388, 0.9687, 0.5952], ["Al", 0.6214, 0.753, 0.8396], ["O", 0.187, 0.7327, 0.7993], ["Sc", 0.8734, 0.4918, 0.799], ["Sc", 0.7161, 0.75, 0.9289], ["O", 0.4828, 0.3765, 0.7605], ["Sc", 0.0907, 0.3074, 0.9112], ["O", 0.6589, 0.045, 0.8863], ["O", 0.4488, 0.7848, 0.6849], ["O", 0.6292, 0.4844, 0.7267], ["O", 0.4696, 0.6783, 0.9349], ["Sc", 0.3435, 0.3781, 0.7895], ["O", 0.9394, 0.6977, 0.6982], ["O", 0.5904, 0.8166, 0.7965], ["O", 0.0757, 0.1771, 0.5914], ["O", 0.6767, 0.3062, 0.5342], ["Sc", 0.0192, 0.4712, 0.6216], ["O", 0.5611, 0.4909, 0.8846], ["O", 0.7227, 0.5975, 0.5694], ["Al", 0.4517, 0.0688, 0.5612], ["Sc", 0.267, 0.3947, 0.5575], ["Sc", 0.4116, 0.5835, 0.569], ["O", 0.209, 0.138, 0.7446], ["O", 0.7674, 0.7027, 0.6553], ["O", 0.5357, 0.4976, 0.5269], ["O", 0.787, 0.2854, 0.7439], ["O", 0.4146, 0.5703, 0.6988], ["Sc", 0.7838, 0.9726, 0.5397], ["O", 0.4809, 0.9579, 0.5323], ["O", 0.019, 0.5404, 0.8061], ["Sc", 0.9326, 0.7044, 0.6407], ["Sc", 0.1804, 0.0885, 0.8563], ["Sc", 0.9185, 0.355, 0.705], ["O", 0.2487, 0.8285, 0.6146], ["Sc", 0.6469, 0.3537, 0.7577], ["O", 0.8664, 0.9847, 0.8729], ["Sc", 0.6658, 0.5903, 0.7737], ["Sc", 0.5772, 0.9707, 0.9253], ["O", 0.1268, 0.9778, 0.8917], ["O", 0.4145, 0.3327, 0.6642], ["O", 0.7476, 0.6067, 0.909], ["Sc", 0.5572, 0.8379, 0.5549], ["O", 0.9268, 0.3544, 0.8202], ["O", 0.1058, 0.1716, 0.8146], ["O", 0.0849, 0.0217, 0.713], ["O", 0.1674, 0.3102, 0.5253], ["Sc", 0.5231, 0.758, 0.7419], ["O", 0.8242, 0.5931, 0.7589], ["O", 0.1891, 0.4097, 0.7863], ["O", 0.9802, 0.2346, 0.9519], ["O", 0.3173, 0.0246, 0.8635], ["O", 0.6782, 0.8885, 0.9535], ["O", 0.554, 0.0677, 0.5946], ["O", 0.0505, 0.7904, 0.8667], ["Al", 0.6225, 0.5973, 0.536], ["Al", 0.862, 0.9568, 0.6149], ["Sc", 0.0778, 0.0722, 0.7719], ["O", 0.2539, 0.6928, 0.6824], ["O", 0.6535, 0.6324, 0.4887], ["O", 0.5401, 0.6811, 0.5615], ["O", 0.6489, 0.6891, 0.717], ["Sc", 0.8454, 0.3383, 0.9376], ["Sc", 0.2676, 0.9222, 0.9078], ["O", 0.0619, 0.8099, 0.9436], ["O", 0.7457, 0.9665, 0.8118], ["O", 0.5847, 0.07, 0.9717], ["O", 0.3131, 0.7893, 0.531], ["O", 0.8844, 0.0395, 0.6532], ["Al", 0.329, 0.2593, 0.6929], ["O", 0.1631, 0.174, 0.9049], ["Sc", 0.736, 0.2726, 0.6669], ["O", 0.9122, 0.58, 0.6045], ["O", 0.8218, 0.4352, 0.9752], ["O", 0.3663, 0.7505, 0.7589], ["Sc", 0.6417, 0.1812, 0.5728]]}, "definitions": "The barrier for holes is the channel's valence edge less the insulator's, and that for electrons is the insulator's conduction edge less the channel's. By our own rule, the glass's valence edge passes over one filled level for every 20 anions, which in oxides usually puts it 0.2 to 0.7 eV under the highest, and with nitrogen can put it further. Its conduction edge passes over up to as many empty levels that are spread over fewer than ten atoms.", "notes_on_the_results": {"caveats": ["The channel has next to no gap in this calculation, and any that the real one has would lower the barrier for electrons."]}, "run_times": ["r²SCAN and HSE06 on the channel's crystal in our DFT code (8 atoms): 59 s on 16 vCPUs (AMD EPYC).", "melt, quench and vibrations of the glass with PET-MAD, 6 runs (110 atoms): 3,512 to 3,776 s each on 4 vCPUs (AMD EPYC).", "r²SCAN relaxation of the glass in our DFT code, 6 runs (110 atoms): 151 to 468 s each on 16 vCPUs (AMD EPYC).", "levels of the glass in our DFT code, once with HSE06 and twice with dielectric-dependent PBE0, 6 runs (110 atoms): 297 to 659 s each on 16 vCPUs (AMD EPYC, Intel Xeon).", "melt and quench of the insulator on the channel with PET-MAD, 10 runs (300 atoms): 729 to 1,687 s each on 16 vCPUs (AMD EPYC, Intel Xeon).", "r²SCAN relaxation of the stack in our DFT code, 10 runs (300 atoms): 378 to 933 s each on 16 vCPUs (AMD EPYC, Intel Xeon)."]}